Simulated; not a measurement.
{"formula": "Er2Cu2O5", "space_group": "Pna2_1", "property": "refractive index and optical absorption", "method": {"name": "r²SCAN by independent particles, moved to HSE06's gap, without excitons, local fields, phonons or spin–orbit coupling", "program": "our DFT code", "known_error": "We have no test on magnets or with 4f electrons held in the core, and in our tests on 54 other crystals with direct gaps over 1.2 eV, it missed the refractive index measured below the gap by 3% on average."}, "notes": ["The onsets share the error of HSE06's gap. In our tests on nine magnetic oxides of copper, HSE06's gap was always wider than the measured one, by 1.4 eV on average.", "Coordinates of k are in the reciprocal axes of the conventional cell.", "The remaining notes are on the crystal's structure and ground state.", "Er is calculated as trivalent, with its 4f electrons held in the core, so their moment and levels are left out. Its PAW file is pslibrary's, regenerated with an added f projector that was set by agreement with VASP.", "r²SCAN can choose the wrong magnetic order, or give one to a crystal that really has none."], "caution": "Some of these results are doubtful; see the notes after them.", "structure": {"cell": {"a": 10.733, "b": 3.448, "c": 12.366}, "sites": [["Er", "4a", 0.0428, 0.2192, 0], ["Er", "4a", 0.2075, 0.2184, 0.3287], ["Cu", "4a", 0.0113, 0.3426, 0.7169], ["Cu", "4a", 0.2381, 0.153, 0.6125], ["O", "4a", 0.0718, 0.2792, 0.5664], ["O", "4a", 0.0759, 0.7247, 0.3561], ["O", "4a", 0.1248, 0.3335, 0.1644], ["O", "4a", 0.1744, 0.7212, 0.9734], ["O", "4a", 0.1774, 0.215, 0.7635]], "relaxed_in": "r²SCAN", "starting_structure": "a measured one from the Crystallography Open Database"}, "values": {"refractive_index_at_long_wavelengths": 1.97, "electronic_permittivity": 3.89, "refractive_index_at_589_nm": 2.02, "refractive_index_at_589_nm_by_polarisation": {"along a": 2.06, "along b": 1.96, "along c": 2.04}, "birefringence_at_long_wavelengths": 0.087, "birefringence_at_589_nm": 0.105, "abbe_number": 26, "onset_of_direct_absorption_at_1_per_μm_eV": 3.66, "onset_above_band_gap_eV": 0.04, "onset_of_direct_absorption_at_10_per_μm_eV": 4.38, "direct_absorption_at_589_nm_per_μm": 0, "efficiency_of_an_ideal_solar_cell_0.5_μm_thick_by_direct_absorption_percent": 0.6}, "ground_state": {"method": "r²SCAN", "program": "our DFT code", "energy_above_hull_meV_per_atom": 30, "magnetic_order_without_4f_moments": "antiferromagnetic"}, "notes_on_the_results": {"notes": ["Every transition is moved up by 2.17 eV, which makes the least direct gap 3.65 eV, as in HSE06. The band gap in HSE06 is 3.62 eV, and without phonons nothing is absorbed between the two.", "The transition across r²SCAN's least direct gap, at a point near k = (0.33, 0, 0.5), is forbidden or nearly so: its Kane energy 2|p|²/m is under 0.01 eV. No transition at that point up to 3.0 eV higher has a mean Kane energy of 1 eV.", "Some polarisation reaches 1 per μm at 3.65 eV, and at 3.93 eV all of them do, a spread of 0.28 eV. By axis, it is first reached at 3.93 eV along a, 3.85 eV along b and 3.65 eV along c.", "Up to 11 eV, the mean ε₂, smoothed by 0.1 eV, has peaks of 3.0 at 4.8 eV, 1.9 at 6.0 eV and 3.7 at 9.5 eV.", "The shift exceeds the gap that it corrects, so the strength of the absorption near the edge is uncertain. Where that absorption is strong, the index is uncertain too, even at long wavelengths. In a magnet one shift for all transitions is crude, and those within an ion's own shell, which colour many such crystals, are missing. The 4f electrons of Er are held in the core, so every transition from or to them is missing, and the real crystal can absorb light below these onsets.", "The remaining notes are on the crystal's structure and ground state.", "Without a U, the gap in r²SCAN of a compound with moments on an open d shell can be several times too narrow."]}, "run_times": {"this_property": ["Our DFT code, HSE06 single point with band energies (36 atoms, 24 k-points, bands at 9 k-points, spin-polarised): 22 min on 32 vCPUs (AMD EPYC).", "Our DFT code, r²SCAN single point with independent-particle optics (36 atoms, 108 k-points, 321 bands, k·p interpolation between the k-points, spin-polarised): 5.6 min on 16 vCPUs (AMD EPYC).", "Our DFT code, r²SCAN single point with independent-particle optics (36 atoms, 108 k-points, 1 k-point for the optics, 86 empty bands, spin-polarised): 3.0 min on 16 vCPUs (AMD EPYC).", "Together these used 14 vCPU-hours."]}}